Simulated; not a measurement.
{"formula": "Sr4MnSn3O12", "space_group": "Im-3m", "property": "orbital make-up of the electronic states", "method": {"name": "r²SCAN+U (U = 1.7 eV on Mn), with Löwdin's projections of the states", "program": "our DFT code", "known_error": "In our tests on eleven compounds of Cr to Ni, VASP's U, which acts on other orbitals than our DFT code's, gave the d states 1 to 9 points more of the valence edge, in one made the lowest empty state another band's, and moved the d states' centre up by up to 0.4 eV and the anion's p down by up to 0.6 in the five where those were compared, while another choice of orbitals often changes a share by 10 to 60% of itself."}, "notes": ["Our DFT code projects the states on free atoms' orbitals, made orthogonal by Löwdin's method, and our own script averages over energy, so counts and shares are approximate.", "A shell's centre is the mean energy of the middle 80% of its filled states, over all its element's atoms, and its marks are the means around their 10% and 90% points. Its count includes its share of the bonds, so a formally empty shell has one too.", "What a shell has below the lowest energy that is counted, as in the 2s bands of N, O and F, is left out, so its count can be short.", "Energies are from the valence-band top, and states are counted down to −12 eV, or −17 for Sn 5s. A shell may have gaps between its marks, so its centre is a mean and needn't be a level. Weight in a distant band can pull a mark far out, and the centre too.", "The U lowers the filled states of the shell that it acts on and raises the empty ones, so these figures depend on its size.", "The shares of the highest filled and the lowest empty state are means over any states that are degenerate with them. Those within 0.3 eV can differ, since a flatter band nearby can outweigh that state.", "The rest of the states lies in shells that aren't named, such as most elements' outer s, or in no orbital, as between the atoms. Most metals' empty p shells aren't projected on, so their neighbours' counts and shares take in part of that weight.", "The empty d shell of Sr is projected on for the shares, and not for the counts.", "The d shell of Sr is wide enough to take in part of the neighbours' states, so its weight in the filled states can be too high.", "These states are calculated without spin–orbit coupling, which would split Sn 5p.", "The remaining notes are on the crystal's structure and ground state.", "In our tests on oxides, the gap in r²SCAN with a U missed measured ones by 0.5 eV on average, and was about as often too wide as too narrow.", "r²SCAN+U can choose the wrong magnetic order, or give one to a crystal that really has none."], "caution": "The crystal's structure or ground state is in some doubt; see the notes after the results.", "structure": {"cell": {"a": 7.995}, "sites": [["Sr", "8c", 0.25, 0.25, 0.25], ["Mn", "2a", 0, 0, 0], ["Sn", "6b", 0, 0.5, 0.5], ["O", "12d", 0.25, 0, 0.5], ["O", "12e", 0.2412, 0, 0]], "relaxed_in": "r²SCAN+U (U = 1.7 eV on Mn)", "starting_structure": "a calculated one from the Alexandria database"}, "values": {"filled_shells": {"Mn 3d": {"electrons_per_atom": 4.8, "centre_eV": -3.8, "lower_mark_eV": -4.9, "upper_mark_eV": -1.0}, "Sn 5s": {"electrons_per_atom": 0.5, "centre_eV": -7.18, "lower_mark_eV": -8.5, "upper_mark_eV": -4.7}, "Sn 5p": {"electrons_per_atom": 0.9, "centre_eV": -4.35, "lower_mark_eV": -6.2, "upper_mark_eV": -2.0}, "O 2p": {"electrons_per_atom": 5.2, "centre_eV": -2.16, "lower_mark_eV": -5.1, "upper_mark_eV": -0.5}}, "shares_within_0.3_eV_of_the_valence_band_top_percent": {"O 2p": 97, "Sr 4d": 2, "the rest": 1}, "shares_within_0.3_eV_of_the_conduction_band_bottom_percent": {"Mn 3d": 48, "O 2p": 34, "Sn 5s": 5, "Sn 5p": 3, "the rest": 9}, "shares_of_the_highest_filled_state_percent": {"O 2p": 99, "the rest": 1}, "shares_of_the_lowest_empty_state_percent": {"Mn 3d": 48, "O 2p": 31, "Sn 5s": 7, "Sn 5p": 4, "the rest": 10}}, "ground_state": {"method": "r²SCAN+U", "program": "our DFT code", "energy_above_hull_meV_per_atom": 48, "magnetic_order": "antiferromagnetic", "kind_of_order_is_decided_in_this_method": false}, "notes_on_the_results": {"notes": ["The remaining notes are on the crystal's structure and ground state.", "The magnetic order is undecided, since the lowest states are too close to rank with confidence.", "The gap depends on the order: in r²SCAN+U and on the same k-points, another state, with a net moment of 3.0 μB per formula unit, has a gap that is 0.13 eV narrower."]}, "run_times": {"this_property": ["Our DFT code, r²SCAN+U single point with density of states, 2 runs (40 atoms, 48 k-points, 405-point k-mesh for the density of states, spin-polarised): 99 s to 1.8 min each on 16 vCPUs (AMD EPYC).", "Of these, the runs added for the analysis of the shells (methods run: r²SCAN+U) used 26 vCPU-minutes.", "Of these, the runs added for the analysis of the band edges (methods run: r²SCAN+U) used 29 vCPU-minutes.", "A calculation may also rest on runs that weren't added for it."]}}